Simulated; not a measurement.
{"formula": "GaAlO2", "space_group": "R-3m", "property": "phonon spectrum", "method": {"name": "harmonic phonons by finite displacements in r²SCAN", "program": "The DFT code for the forces and phonopy 4.13 for the interpolation, with our own scripts for the force constants and sums", "known_error": "In our tests on crystals that r²SCAN makes metals without moments, the entropy at 298 K was typically 2% from the measured one and at worst 13% too low (13 crystals), the highest optical frequency at Γ, without any longitudinal shift, typically 4% and at worst 14% (14), and the zone's boundary wasn't tested."}, "notes": ["The force constants are from frozen waves at 8 distinct wavevectors, on a superlattice that is at least 11 Å across.", "The electrons are smeared by 0.15 eV, which weakens any anomaly that comes from the Fermi surface.", "The sums over the modes are given whether or not the crystal survives to each temperature, and leave out anharmonicity, thermal expansion and the electrons' part.", "The k-points can move a metal's low modes far: in our tests a denser mesh raised one by half in one metal, and made a large imaginary one real in another.", "An instability that the Fermi surface causes between the calculated wavevectors could be missed, as could a weak one to a uniform strain.", "The Debye temperature is that of a Debye spectrum with the same mean frequency, and can lie far from the usual one, which rests on the sound waves.", "The dispersion's lines are in the reciprocal axes of the conventional cell, and run from Γ up to the wave that doubles the primitive cell. A point with * is interpolated, which is least sure for the lowest branches, and can make a real mode imaginary.", "Wavevectors q are in the reciprocal axes of the conventional cell."], "caution": "Some of these results are doubtful; see the notes after them.", "values": {"has_imaginary_modes": false, "highest_frequency_cm-1": 822, "optical_frequencies_at_gamma_cm-1": [121, 121, 287, 452, 452, 519, 519, 639, 726], "frequencies_at_zone_boundary_cm-1": {"q = (0, 0, 3/2)": [81, 81, 116, 116, 231, 281, 442, 442, 525, 525, 735, 822], "q = (1/2, 0, 1/2)": [93, 173, 184, 316, 338, 425, 468, 519, 568, 633, 658, 659], "q = (0, 1/2, 1)": [94, 160, 172, 325, 337, 434, 453, 524, 564, 646, 655, 662]}, "dispersion_cm-1": {"(ζ, 0, 0)": {"ζ = 0": [0, 0, 0, 121, 121, 287, 452, 452, 519, 519, 639, 726], "ζ = 3/8*": [90, 162, 168, 312, 317, 438, 477, 495, 559, 580, 643, 718], "ζ = 3/4": [84, 136, 176, 243, 278, 376, 445, 513, 546, 562, 642, 732], "ζ = 9/8*": [78, 97, 156, 175, 229, 291, 447, 480, 529, 573, 687, 752], "ζ = 3/2": [94, 160, 172, 325, 337, 434, 453, 524, 564, 646, 655, 662]}, "(ζ, ζ, 0)": {"ζ = 0": [0, 0, 0, 121, 121, 287, 452, 452, 519, 519, 639, 726], "ζ = 1/6*": [84, 139, 155, 274, 316, 404, 485, 498, 506, 607, 617, 720], "ζ = 1/4": [115, 168, 172, 313, 414, 471, 480, 521, 524, 616, 638, 670], "ζ = 1/3*": [154, 157, 173, 322, 464, 471, 518, 522, 532, 600, 641, 645], "ζ = 1/2": [94, 160, 172, 325, 337, 434, 453, 524, 564, 646, 655, 662]}, "(0, 0, ζ)": {"ζ = 0": [0, 0, 0, 121, 121, 287, 452, 452, 519, 519, 639, 726], "ζ = 3/8*": [29, 29, 79, 120, 120, 297, 451, 451, 520, 520, 641, 749], "ζ = 3/4*": [55, 55, 119, 119, 149, 305, 447, 447, 522, 522, 669, 788], "ζ = 9/8*": [74, 74, 118, 118, 204, 294, 443, 443, 524, 524, 713, 815], "ζ = 3/2": [81, 81, 116, 116, 231, 281, 442, 442, 525, 525, 735, 822]}}, "density_of_states": {"bin_width_cm-1": 50, "percent_of_modes": [0, 6, 6, 14, 1, 5, 7, 2, 5, 14, 10, 7, 12, 4, 5, 0, 0]}, "mean_frequency_cm-1": 407, "mean_frequency_by_element_cm-1": {"Ga": 146, "Al": 446, "O": 519}, "debye_temperature_of_the_mean_frequency_K": 782, "widest_gap_cm-1": 0, "zero_point_energy_meV_per_atom": 75.8, "vibrational_free_energy_meV_per_atom": {"50 K": 76, "100 K": 74, "200 K": 67, "298 K": 54, "600 K": -22, "1000 K": -177}, "vibrational_entropy_J_per_K_mol_atoms": {"50 K": 0.9, "100 K": 3.7, "200 K": 10.2, "298 K": 16.5, "600 K": 30.9, "1000 K": 42.9}, "isochoric_heat_capacity_J_per_K_mol_atoms": {"50 K": 2.3, "100 K": 6.2, "200 K": 13.2, "298 K": 17.8, "600 K": 22.7, "1000 K": 24.1}, "isochoric_specific_heat_at_298_K_J_per_g_K": 0.553, "mean_on_site_force_constant_N_per_m": {"Ga": 103, "Al": 354, "O": 270}, "rms_displacement_along_one_axis_at_298_K_Å": {"Ga": 0.084, "Al": 0.054, "O": 0.059}, "rms_displacement_along_one_axis_at_0_K_Å": {"Ga": 0.043, "Al": 0.041, "O": 0.048}, "rms_displacement_by_axis_at_298_K_Å": {"Ga": {"c": 0.064, "perpendicular to c": 0.093}, "Al": {"c": 0.059, "perpendicular to c": 0.052}, "O": {"c": 0.058, "perpendicular to c": 0.059}}}, "structure": {"cell": {"a": 2.801, "c": 18.183}, "sites": [["Ga", "3a", 0, 0, 0], ["Al", "3b", 0, 0, 0.5], ["O", "6c", 0, 0, 0.1128]], "relaxed_in": "r²SCAN", "starting_structure": "a calculated one from the Alexandria database"}, "ground_state": {"method": "r²SCAN", "program": "dft", "energy_above_hull_meV_per_atom": 97, "magnetic_order": "none"}, "notes_on_the_results": {"notes": ["The zone's boundary is listed only where a wave doubles the cell. The softest mode there has 100% of its kinetic energy on Ga, and moves the atoms mostly perpendicular to c. Ga moves furthest.", "The spectrum has no gap wider than 6 cm⁻¹.", "It's calculated as a metal, without LO–TO splitting, so if the real crystal has a gap, the top of each band of modes may be too low.", "The remaining notes are on the crystal's structure and ground state.", "The ground state's bands, in r²SCAN, touch or overlap only slightly, and that functional can close a real gap."]}, "run_times": {"this_property": ["r²SCAN single point (4 atoms, 3,200 k-points): 14 s on 4 vCPUs (AMD EPYC).", "r²SCAN single point, 33 runs: from 14 s (4 atoms, 3,200 k-points) to 44 s (16 atoms, 800 k-points) on 16 vCPUs (AMD EPYC), summing to 16 min.", "phonopy, phonon spectrum and thermal properties from given force constants (4 atoms): 2 s on 4 vCPUs (AMD EPYC).", "phonopy, phonon density of states from given force constants (4 atoms): 1 s on 4 vCPUs (AMD EPYC).", "phonopy, phonon dispersion from given force constants (4 atoms): 2 s on 4 vCPUs (AMD EPYC).", "Together these used 4.2 vCPU-hours."]}}